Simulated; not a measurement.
{"material": "4 layers of H-MoTe₂, stacked as AbA BcB CaC BcB", "series": ["4 layers of H-MoTe₂: the stacking changes"], "method": "Plane-wave PAW DFT in VASP, with static nuclei and a dipole correction, for a free-standing stack. It's relaxed in r²SCAN+rVV10 at 380 eV and 12×12 k-points, and again in each of rev-vdW-DF2, optB86b-vdW and LDA, on that method's own lattice. The lattice is the lone layer's. HSE06-D3(BJ) gives single points on the r²SCAN+rVV10 structures, at 350 eV and 6×6 k-points. Levels are generalised Kohn–Sham ones, on the mesh and the lines of symmetry, or for HSE06 on its mesh and at the main method's edges and valleys. Spin–orbit coupling is left out unless it's named, and starts with spin were tried in r²SCAN+rVV10. Each layer's type of structure is assumed, and it may never have been made in that form. The stacking is chosen, and keeps its threefold symmetry. It needn't be the lowest. The FFT grids are set by hand, so that compared runs share them, and VASP warns wherever one is under its accurate size.", "definitions": "A stacking's letters are its planes' sites from the bottom, with capitals for the anions and a space between layers. Two layers are parallel if the sites run the same way from the first plane of each to its second. The binding energy is against the layers alone on the same lattice, per area of one interface, and a spacing is between the facing planes of atoms. The potential's step is the electrostatic potential in the vacuum above less that below, and so is positive where the dipole points up. An electron's vacuum level is that much higher below than above. The polarisation is the dipole per area, which is ε₀ times the step. The moved electrons are those that cross the middle of a gap as the layers are put together.", "known_errors": ["Against measurements, r²SCAN+rVV10's mean absolute error, as a share of their mean, is 16% for the steps of BN's and four dichalcogenides' parallel stacks of 2 to 6 layers (chiefly Wang et al., arXiv:2108.07659, and Cao et al., arXiv:2407.20303; 14 values, mostly too low; 18% in changes between like cases, with 13 of 16 the right way; mark met); 0.3% for hexagonal layers' lattice constants, against their bulk crystals' (11 values, mostly too high; 2.2% in changes between like cases, with 53 of 53 the right way; mark met); 1.6% for the distances between layers' middles, against their bulk crystals' (13 values, mostly too high; 3.4% in changes between like cases, with 67 of 67 the right way; mark met). The marks are our own, and were set beforehand.", "r²SCAN+rVV10's steps are 10% off measured ones in bilayers and 20% in thicker stacks, for BN and dichalcogenides. It puts MoS₂'s above those of WS₂, MoSe₂ and WSe₂, where the one study of all four puts it lowest.", "The LDA has no long-range dispersion. Its binding energies in an early sample of bilayers differ from r²SCAN+rVV10's by 34% (144 cases, mostly below, and 50% at worst).", "Band edges and gaps weren't checked against measurements. These methods' gaps, HSE06's included, are usually under a free layer's quasiparticle gap."], "layers": [{"layer": "H-MoTe₂", "structure": "trigonal prismatic (H)", "r²SCAN+rVV10": {"own_lattice_constant_A": 3.536, "strain_percent": 0.0, "size_of_its_own_step_V": 0.0}}], "each_layer_against_the_one_below": ["parallel", "parallel", "parallel"], "lattice_constant_A": {"r²SCAN+rVV10": 3.536, "LDA": 3.465}, "spacings_from_the_bottom_A": {"r²SCAN+rVV10": [3.567, 3.563, 3.568], "LDA": [3.332, 3.34, 3.332]}, "potential's_step_mV": {"r²SCAN+rVV10": -53.0, "LDA": -69.3, "HSE06-D3(BJ)": -53.1}, "methods_agree_on_its_sign": "yes", "polarisation_pC_per_m": {"r²SCAN+rVV10": -0.469, "LDA": -0.614, "HSE06-D3(BJ)": -0.47}, "rise_of_the_mean_potential_at_the_atoms_from_each_layer_to_the_next_mV": {"r²SCAN+rVV10": [-44.9, -49.9, 41.8], "LDA": [-54.8, -63.1, 48.5], "HSE06": [-43.5, -50.5, 40.9]}, "electrons_moved_up_across_each_gap_1e12_per_cm2": {"r²SCAN+rVV10": [1.44, 1.55, -1.44]}, "gap_eV": {"r²SCAN+rVV10": 1.022, "LDA": 0.785, "HSE06": 1.359}, "valence_and_conduction_edges_against_the_vacuum_above_eV": {"r²SCAN+rVV10": [-4.978, -3.956], "LDA": [-4.972, -4.187], "HSE06": [-5.134, -3.775]}, "their_places": {"r²SCAN+rVV10": ["Γ, with 4%, 31%, 52% and 13% on the layers from the bottom", "0.60 of the way from Γ to K, with 28%, 40%, 22% and 10% on the layers from the bottom"], "HSE06": ["Γ, with 4%, 32%, 50% and 13% on the layers from the bottom", "0.60 of the way from Γ to K, with 27%, 40%, 23% and 10% on the layers from the bottom"]}, "r²SCAN+rVV10_structure": {"cell_A": [[3.0624, -1.7681, 0.0], [3.0624, 1.7681, 0.0], [0.0, 0.0, 38.0]], "fractional_positions": {"Te": "0.0000 0.0000 0.1699; 0.0000 0.0000 0.2646; 0.3333 0.3333 0.3585; 0.3333 0.3333 0.4531; 0.6667 0.6667 0.5469; 0.6667 0.6667 0.6415; 0.3333 0.3333 0.7354; 0.3333 0.3333 0.8301", "Mo": "0.3333 0.3333 0.2172; 0.6667 0.6667 0.4057; 0.0000 0.0000 0.5942; 0.6667 0.6667 0.7828"}}, "run_times": ["r²SCAN+rVV10 relaxation in VASP, 3 runs (3 atoms): 44 to 109 s each on 8 vCPUs (AMD EPYC, Intel Xeon).", "r²SCAN+rVV10 relaxation in VASP (12 atoms): 548 s on 16 vCPUs (AMD EPYC).", "r²SCAN+rVV10 single point and bands in VASP (12 atoms): 265 s on 32 vCPUs (AMD EPYC).", "rev-vdW-DF2 relaxation in VASP, 3 runs (3 to 12 atoms): 63 to 628 s each on 8 vCPUs (AMD EPYC).", "rev-vdW-DF2 single point and bands in VASP (12 atoms): 200 s on 16 vCPUs (AMD EPYC).", "rev-vdW-DF2 single point and bands with spin–orbit coupling in VASP (12 atoms): 749 s on 32 vCPUs (AMD EPYC).", "optB86b-vdW relaxation in VASP, 3 runs (3 to 12 atoms): 58 to 462 s each on 8 vCPUs (AMD EPYC).", "optB86b-vdW single point and bands in VASP (12 atoms): 226 s on 16 vCPUs (AMD EPYC).", "LDA relaxation in VASP, 3 runs (3 to 12 atoms): 35 to 520 s each on 8 vCPUs (AMD EPYC).", "LDA single point and bands in VASP (12 atoms): 163 s on 16 vCPUs (Intel Xeon).", "r²SCAN+rVV10 single points with spin in VASP (12 atoms): 747 s on 16 vCPUs (AMD EPYC).", "r²SCAN+rVV10 single points of the layers, together and alone, in VASP (12 atoms): 496 s on 16 vCPUs (AMD EPYC).", "HSE06-D3(BJ) single point in VASP (12 atoms): 845 s on 32 vCPUs (AMD EPYC)."]}